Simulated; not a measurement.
{"formula": "Nb3Mo5", "space_group": "Im-3m", "property": "electric field gradients and quadrupole couplings", "method": {"name": "r²SCAN", "program": "dft", "known_error": "In our tests on 74 crystals, 83 quadrupole couplings of various elements lay typically 10% from the measured ones, and within 25% four times in five, though small ones can be far off."}, "notes": ["The gradients are for atoms at rest. Vzz is the tensor's principal value of largest size. A coupling is the size of eQVzz/h, for the isotope's tabulated quadrupole moment Q (Stone, IAEA, INDC(NDS)-0833, 2021). A site's number counts its element's sites in the structure's order."], "caution": "Some of these results are doubtful; see the notes after them.", "structure": {"cell": {"a": 6.4}, "sites": [["Nb", "6b", 0, 0.5, 0.5], ["Mo", "2a", 0, 0, 0], ["Mo", "8c", 0.25, 0.25, 0.25]], "relaxed_in": "r²SCAN", "starting_structure": "a calculated one from the Alexandria database"}, "values": {"sites": {"Nb": {"Vzz_1e21_V_per_m2": 0.8, "asymmetry": 0.0, "Vzz_axis": "along ⟨100⟩", "isotope": "93Nb", "quadrupole_coupling_size_MHz": 6.22, "highest_NQR_line_MHz": 1.04}, "Mo1": {"Vzz_1e21_V_per_m2": 0.0}, "Mo2": {"Vzz_1e21_V_per_m2": -1.77, "asymmetry": 0.0, "isotope": "95Mo", "quadrupole_coupling_size_MHz": 0.943, "highest_NQR_line_MHz": 0.283}}}, "ground_state": {"method": "r²SCAN", "program": "dft", "energy_above_hull_meV_per_atom": 10, "magnetic_order": "none"}, "notes_on_the_results": {"notes": ["At Nb, a coarser mesh of k-points changes the gradient by 6%.", "Among the atoms of Nb, Vzz lies along 3 different directions.", "By Löwdin's projections, Nb's d orbitals hold 4.28 electrons, and dxy + dx²−y² − (dxz + dyz)/2 − dz² is 0.00, with z along the axis of Vzz. These counts move charge from anions to cations, so they compare only between sites with like neighbours, and to about 0.03 electron. A positive imbalance makes Vzz more positive, but uneven p orbitals, which aren't counted, often outweigh it.", "At Mo2, a coarser mesh of k-points may change the gradient by up to a quarter, or by 0.04 × 10²¹ V/m² where it is small."]}, "run_times": {"this_property": ["r²SCAN single point with electric field gradients, 2 runs (8 atoms): 11 s (12×12×12 k-mesh) and 13 s (15×15×15 k-mesh) on 4 vCPUs (AMD EPYC).", "r²SCAN single point (8 atoms, 9×9×9 k-mesh): 9 s on 4 vCPUs (AMD EPYC).", "Together these used 2.2 vCPU-minutes."]}}